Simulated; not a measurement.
{"formula": "Ca3VI8", "space_group": "R-3m", "property": "magnetic ordering temperature, exchange couplings and magnons", "method": {"name": "r²SCAN+U+rVV10 (U = 1 eV on V) fit to collinear orders' energies, with a classical Monte Carlo", "program": "The DFT code and UppASD 6.0.2", "known_error": "On oxides and fluorides with a U it was mostly too low, and came within a quarter of the measured ordering temperature for 7 of 9 in our first test but only 1 of 11 in a second, where it gave 0.1 to 2 times the measured one, and it was far too high for a ferromagnetic iodide."}, "notes": ["These values belong to the calculated collinear order, which may well not be the real one, and another order would have others.", "The couplings are from the energies of collinear orders, with the relaxed crystal held. 6 runs were made, in cells of up to 24 atoms. The k-meshes have 12 to 15 points.", "The model leaves out anisotropy, which can hold a collinear order against a small gain.", "The Curie–Weiss temperature is much rougher than an ordering temperature, and can have the wrong sign where couplings compete.", "A coupling's neighbours are the number of such pairs that an atom of its first site has, on average.", "With the same couplings, quantum spins S would have mean-field and Curie–Weiss temperatures (S + 1)/S times as large as these classical ones.", "With a U the couplings and magnons may still be too strong. Classical spins order too low, which can hide that in the temperature.", "The values leave out spin–orbit coupling.", "The remaining notes are on the crystal's structure and ground state.", "In our tests on five chlorides and bromides, the gap in r²SCAN with a U was up to 1.5 eV too narrow.", "r²SCAN+U+rVV10 can choose the wrong magnetic order, or give one to a crystal that really has none."], "caution": "Some of these results are doubtful; see the notes after them.", "structure": {"cell": {"a": 8.746, "c": 20.948}, "sites": [["Ca", "9d", 0.5, 0, 0.5], ["V", "3b", 0, 0, 0.5], ["I", "6c", 0, 0, 0.2523], ["I", "18h", 0.156, 0.844, 0.5818]], "relaxed_in": "r²SCAN+U+rVV10 (U = 1 eV on V)", "starting_structure": "a calculated one from the Alexandria database"}, "values": {"neel_temperature_K": null, "mean_field_temperature_K": null, "curie_weiss_temperature_K": -3.9, "model_keeps_the_order": false, "magnon_bandwidth_meV": null, "mean_spins_with_what_they_induce_μB": {"V": 3.0}, "chief_couplings": [{"pair": "V–V", "distance_Å": 8.62, "neighbours": 6, "spins": "67% opposed", "J_meV": -0.06}, {"pair": "V–V", "distance_Å": 8.75, "neighbours": 6, "spins": "67% opposed", "J_meV": -0.11}]}, "ground_state": {"method": "r²SCAN+U+rVV10", "program": "dft", "energy_above_hull_meV_per_atom": 18, "magnetic_order": "antiferromagnetic"}, "notes_on_the_results": {"notes": ["They are fitted to E = −Σ J e·e over pairs of unit vectors, so a positive J favours parallel spins. There are 2 couplings, out to 8.7 Å, which take in those of longer bonds. The fit misses the energies by 0.00 meV per spin, where those energies span 0.67 meV per spin.", "All of one atom's couplings add up to: V +0.34 meV. In such a sum each counts as positive where it favours this order. In the model, parallel spins lie 0.67 meV per spin above this order, with the structure held.", "Cooled in UppASD, the model ends in a spiral or canted state, 0.01 meV per spin below this order. That gain is 7.3% of the cooled state's energy. In that state the V–V pairs at 8.75 Å that are parallel in this order have a mean cosine of −0.87, and the V–V pairs at 8.75 Å that are opposed in this order have a mean cosine of −0.26.", "In a classical Monte Carlo (UppASD) the cooled state orders at 0.46 K, against 1.4 K in mean field. Since that state isn't the collinear order that was calculated, neither of its temperatures is given as a value. In one direction the order has next to no stiffness, so the Monte Carlo's figure depends much on the shape of the sample that was simulated, and isn't given as a value.", "The remaining notes are on the crystal's structure and ground state.", "The crystal's relaxation began in space group C2/m with 12 atoms in the primitive cell, and ended within 0.03 Å of the higher symmetry of space group R-3m.", "The spins lie 8.6 Å or more apart and hardly couple, so they would be paramagnetic at all but the lowest temperatures."]}, "run_times": {"this_property": ["r²SCAN+U+rVV10 single point, 6 runs (24 atoms, spin-polarised): from 14 s (15 k-points) to 30 s (12 k-points) on 16 vCPUs (Intel Xeon), summing to 2.1 min.", "UppASD, classical Heisenberg Monte Carlo temperature scan with the model's ground state (2 spins and 12 couplings per cell, supercells of some thousands of spins): 23 s on 16 vCPUs (Intel Xeon).", "Together these used 39 vCPU-minutes."]}}